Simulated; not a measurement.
{"formula": "RbAuTe", "space_group": "Pmma", "property": "spin–orbit splittings at the band edges", "method": {"name": "r²SCAN with spin–orbit coupling", "program": "dft", "known_error": "In our tests on 11 semiconductors with no atom heavier than tellurium, r²SCAN's split-off energies were typically 5% under the measured ones (in Carrier and Wei, arXiv:cond-mat/0403409), while its gaps are usually too narrow, and its spin splittings have had only one test against measurement (Sakano et al., arXiv:1205.3005)."}, "notes": ["The bands, and so the gap, were made self-consistent with spin–orbit coupling, with no atom moved.", "The crystal has an inversion, which with time reversal keeps every level twofold, so no band's spins are split.", "The remaining notes are on the crystal's structure and ground state.", "Without spin–orbit coupling, a narrow gap in r²SCAN+rVV10 of a compound of Sb, Te, Hg or Tl can be too wide as well as too narrow.", "With spin–orbit coupling a gap in r²SCAN+rVV10 is usually too narrow, so it needn't be nearer the real one than the gap without."], "values": {"r²SCAN_gap_without_the_coupling_eV": 1.21, "r²SCAN_gap_with_the_coupling_eV": 1.08, "valence_top_at": "Γ", "conduction_bottom_at": "Γ", "valence_spin_splitting_meV": 0, "valence_spin_splitting_coefficient_α_eV_Å": 0, "conduction_spin_splitting_meV": 0, "conduction_spin_splitting_coefficient_α_eV_Å": 0}, "structure": {"cell": {"a": 5.821, "b": 5.03, "c": 7.258}, "sites": [["Rb", "2e", 0.25, 0, 0.2913], ["Au", "2b", 0, 0.5, 0], ["Te", "2f", 0.25, 0.5, 0.6991]], "relaxed_in": "r²SCAN+rVV10", "starting_structure": "a measured one from the Crystallography Open Database"}, "ground_state": {"method": "r²SCAN+rVV10", "program": "dft", "energy_above_hull_meV_per_atom": 0, "magnetic_order": "none"}, "notes_on_the_results": {"notes": ["Without the coupling, neither edge is a threefold level that lies clear of the other bands, so no split-off energy is given."]}, "run_times": {"this_property": ["r²SCAN single point, 2 runs (6 atoms): 5 s (48 k-points) and 5 s (180 k-points) on 4 vCPUs.", "r²SCAN single point with band energies, 2 runs (6 atoms, 48 k-points): 5 s (bands at 8 k-points) and 8 s (bands at 72 k-points) on 4 vCPUs (AMD EPYC).", "r²SCAN+SOC single point with band energies (6 atoms, 48 k-points, with a search for the band edges over many further k-points): 9 s on 16 vCPUs (AMD EPYC).", "Together these used 3.9 vCPU-minutes."]}}